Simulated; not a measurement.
{"formula": "ZrInSb", "space_group": "P4/nmm", "property": "Bader charges", "method": {"name": "r²SCAN+rVV10, with Bader's analysis of the density", "program": "our DFT code", "known_error": "In our tests on over 100 crystals, our DFT code's and VASP's mean charges of an element differed by 0.01 e in the median, and by about 0.3 e at most, in perchlorates, where our DFT code's match a calculation with all the electrons."}, "notes": ["A Bader charge is not an oxidation state: in a salt it's usually smaller, and in an alloy it also counts how the atoms share the space.", "Our own script averages the atoms' charges, and gives any maximum of the density on a bond between two like atoms of a non-metal or metalloid to those atoms.", "Electrons between the atoms, as in an electride, count as an atom's unless the density has a maximum there.", "The values leave out spin–orbit coupling."], "structure": {"origin_choice": 2, "cell": {"a": 3.859, "c": 9.839}, "sites": [["Zr", "2c", 0.25, 0.25, 0.097], ["In", "2c", 0.25, 0.25, 0.418], ["Sb", "2c", 0.25, 0.25, 0.7924]], "relaxed_in": "r²SCAN+rVV10", "starting_structure": "a calculated one from the Alexandria database"}, "values": {"mean_charges_e": {"Zr": 1.18, "In": 0.08, "Sb": -1.26}, "mean_basin_volumes_Å3": {"Zr": 17.0, "In": 25.4, "Sb": 30.9}}, "ground_state": {"method": "r²SCAN+rVV10", "program": "our DFT code", "energy_above_hull_meV_per_atom": 68, "magnetic_order": "none"}, "run_times": {"this_property": ["Our DFT code, r²SCAN+rVV10 single point with Bader charges (6 atoms, 588 k-points): 19 s on 4 vCPUs (AMD EPYC)."]}}